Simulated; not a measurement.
{"material": "amorphous Sc₀.₇Mg₀.₃O₀.₈₂N₀.₃₅ on monolayer WS₂", "family": "amorphous insulators on monolayer channels", "design": {"channel": "WS2", "host": "Sc", "guest": "Mg", "share": 0.3, "nitrogen": 0.3}, "what": "one periodic stack of amorphous Sc₀.₇Mg₀.₃O₀.₈₂N₀.₃₅ and monolayer WS₂, with two interfaces", "formula": "Mg18Sc42W12H8N22O52S24", "method": "A stack is periodic, with one perfect trigonal prismatic sheet of 12 formula units between the two faces of a film of the insulator. The film was melted and quenched alone by the learned potential PET-MAD, with every mass set to 25 u, and four hydrogens on each face, which extra anions balance (two H₂O in an oxide). Restraints kept it within 21 Å, the anions apart, and each hydrogen on an anion near its face. That potential, with D3's dispersion, laid the sheet on the film and set the stack's height. Then r²SCAN+rVV10 relaxed its atoms for up to about eight steps at Γ, and r²SCAN at one other k-point lined up the sheet and the film's middle by the potentials at their atoms. The insulator's edges are medians over 6 cells of the glass alone, which PET-MAD quenched and r²SCAN relaxed. They are from PBE0 with 1/ε∞ of exact exchange, in one snapshot of PET-MAD's zero-point and 300 K vibrations. The sheet is cut from the 2H crystal, as r²SCAN+rVV10 relaxes that. Its edges are the free sheet's in HSE06, each moved as spin–orbit coupling moves r²SCAN's. The code is our DFT code, but for the crystal, the spin–orbit shifts and the glass's ε∞, which are VASP's.", "check_against_measurements": {"summary": "This method failed its check, against 20 barriers for holes by photoemission on MoS₂ and WS₂ of one or more layers. A change of insulator was 1.31 eV off (root mean square), where 0.5 was allowed and predicting no change gives 1.28. The values were 1.0 eV off, and the worst, one each of TiO₂ and ZnO, 2.5 eV. Three changes of channel on silica were 0.95 eV off, against 0.57. Six conduction edges by internal photoemission were from 0.4 eV too low to 1.4 eV too high. These figures are from before hydrogen was tethered to the anions in the melt. The channel's gap, which the barrier for electrons subtracts, is unchecked, as are the density, the permittivity and the bonds.", "properties": {}}, "caveats": ["The barriers rest on the dipoles of the film's faces, which the potential and the assumed amount of hydrogen set, and the standard errors leave that out. The potential feels no long-range field, and nothing keeps a film unpolarised. So a stack's barriers are for the film's middle, between faces whose own can differ by 2 eV. An insulator that is grown on a sheet may meet it quite differently, and its screening of the sheet's gap isn't included.", "A stack has a gap if r²SCAN gives it over 0.3 eV at its one k-point. The others are averaged in, and the mean is unsound if they are the majority.", "By our own rule, a cell is partly crystallised if its cations' strongest Bragg peak is over half a perfect crystal's. Glassy ones have 0.15 to 0.4 of it, and some lie between.", "The hybrid's gaps of these glasses can miss those of real films by about 2 eV either way. Silica's is 9.9 eV against a measured 8.9 (Afanas'ev and Stesmans, 2000).", "The quick quench leaves defects in some films, such as molecules of water, or silicon with under four anions."], "this_stack": {"electron_barrier_ev": 2.74, "hole_barrier_ev": -0.64, "r2scan_gap_at_one_k_point_ev": 0.599}, "mean_of_all_stacks": {"electron_barrier_ev": 2.375, "hole_barrier_ev": -0.275, "percent_with_a_gap": 100.0}, "partly_crystallised": false, "strongest_bragg_peak_of_the_cations": 0.475, "closest_pair_across_without_hydrogen": {"atoms": "S–O", "angstrom": 2.89}, "hydrogens_on_no_anion": 0, "oxygens_with_two_or_more_hydrogens": 0, "quench_ps": 15.0, "structure_from_learned_potential": {"lattice_angstrom": [[10.97, 0.0, 0.0], [-5.485, 9.5, 0.0], [0.0, 0.0, 24.027]], "sites_fractional": [["W", 0.166, 0.6439, 0.0558], ["S", 0.8331, 0.3102, 0.9921], ["S", 0.8327, 0.3112, 0.1217], ["W", 0.3347, 0.9785, 0.0569], ["S", 1.0, 0.6454, 0.9908], ["S", 0.0, 0.6419, 0.1213], ["W", 0.167, 0.144, 0.0588], ["S", 0.8346, 0.8123, 0.9927], ["S", 0.8326, 0.8091, 0.1231], ["W", 0.3334, 0.478, 0.0574], ["S", 0.0001, 0.1417, 0.9943], ["S", 0.0005, 0.1455, 0.1234], ["W", 0.5017, 0.8123, 0.0572], ["S", 0.1671, 0.4767, 0.9921], ["S", 0.166, 0.4788, 0.1216], ["W", 0.5008, 0.312, 0.0568], ["S", 0.1665, 0.9782, 0.9933], ["S", 0.1678, 0.9757, 0.1228], ["W", 0.6672, 0.6449, 0.0569], ["S", 0.3321, 0.3097, 0.9932], ["S", 0.3345, 0.3124, 0.1226], ["W", 0.8327, 0.977, 0.0588], ["S", 0.5002, 0.6453, 0.9925], ["S", 0.5002, 0.6447, 0.1223], ["W", 0.6668, 0.1441, 0.0568], ["S", 0.3346, 0.8124, 0.9916], ["S", 0.3323, 0.8087, 0.1206], ["W", 0.8344, 0.4779, 0.056], ["S", 0.5002, 0.1452, 0.9916], ["S", 0.5018, 0.1463, 0.1213], ["W", 0.9999, 0.8098, 0.0578], ["S", 0.6668, 0.4783, 0.9912], ["S", 0.6704, 0.4796, 0.1207], ["W", 0.9997, 0.3105, 0.0575], ["S", 0.6688, 0.9779, 0.9921], ["S", 0.6656, 0.979, 0.1231], ["O", 0.7603, 0.5819, 0.3048], ["N", 0.446, 0.313, 0.7562], ["Sc", 0.4551, 0.9893, 0.3073], ["Sc", 0.1604, 0.7685, 0.7108], ["Sc", 0.7358, 0.1297, 0.5363], ["O", 0.0565, 0.701, 0.7901], ["O", 0.999, 0.3864, 0.7922], ["O", 0.8351, 0.5958, 0.4617], ["O", 0.3866, 0.662, 0.4856], ["Sc", 0.1666, 0.466, 0.8512], ["O", 0.526, 0.3697, 0.2309], ["N", 0.9602, 0.2285, 0.6602], ["O", 0.8959, 0.4444, 0.2375], ["Mg", 0.3399, 0.3136, 0.2565], ["Sc", 0.1077, 0.0905, 0.4623], ["O", 0.7574, 0.2878, 0.5926], ["Mg", 0.2036, 0.8151, 0.3726], ["N", 0.1117, 0.1637, 0.7527], ["O", 0.7924, 0.0871, 0.3966], ["Mg", 0.6048, 0.3733, 0.3039], ["Mg", 0.0547, 0.7604, 0.6027], ["Sc", 0.8925, 0.9232, 0.5719], ["O", 0.324, 0.7679, 0.5743], ["Sc", 0.2309, 0.0603, 0.5829], ["N", 0.7577, 0.5314, 0.7773], ["O", 0.4122, 0.3214, 0.3336], ["O", 0.7023, 0.7705, 0.5219], ["Sc", 0.8039, 0.4522, 0.5259], ["Sc", 0.4346, 0.423, 0.6873], ["Sc", 0.2851, 0.291, 0.8041], ["Mg", 0.6161, 0.8216, 0.6662], ["N", 0.2269, 0.9977, 0.4466], ["O", 0.6663, 0.1724, 0.7961], ["N", 0.3097, 0.9389, 0.7672], ["Sc", 0.4049, 0.9922, 0.4668], ["O", 0.3566, 0.5813, 0.3543], ["Sc", 0.8595, 0.7087, 0.8248], ["Sc", 0.9572, 0.4768, 0.6419], ["N", 0.8236, 0.3149, 0.4753], ["Sc", 0.7713, 0.9326, 0.4552], ["O", 0.7695, 0.7886, 0.637], ["O", 0.8102, 0.3577, 0.7011], ["O", 0.1688, 0.116, 0.2454], ["Sc", 0.4518, 0.2827, 0.4944], ["O", 0.2712, 0.4644, 0.7753], ["N", 0.6634, 0.7839, 0.3949], ["Sc", 0.3223, 0.3981, 0.3864], ["O", 0.267, 0.9841, 0.3231], ["Mg", 0.0078, 0.3122, 0.4967], ["O", 0.2516, 0.6665, 0.8628], ["N", 0.0456, 0.8857, 0.5453], ["O", 0.2445, 0.2254, 0.5318], ["O", 0.4685, 0.6184, 0.5928], ["O", 0.4333, 0.1027, 0.5522], ["O", 0.2559, 0.4101, 0.6578], ["Mg", 0.8478, 0.2102, 0.83], ["O", 0.9955, 0.7003, 0.3718], ["N", 0.5068, 0.8197, 0.8069], ["Sc", 0.7457, 0.1603, 0.6687], ["O", 0.2309, 0.9215, 0.6463], ["O", 0.5953, 0.963, 0.4874], ["Sc", 0.8207, 0.7254, 0.244], ["O", 0.4113, 0.8922, 0.3927], ["Sc", 0.9313, 0.5095, 0.7574], ["Sc", 0.7256, 0.9408, 0.3281], ["N", 0.3795, 0.4724, 0.8653], ["O", 0.148, 0.7021, 0.4539], ["O", 0.8548, 0.0378, 0.8338], ["O", 0.9122, 0.1552, 0.2974], ["Mg", 0.0263, 0.0318, 0.8224], ["O", 0.9917, 0.3122, 0.8905], ["Sc", 0.2171, 0.8244, 0.8365], ["N", 0.8574, 0.8717, 0.3012], ["N", 0.9551, 0.6559, 0.6736], ["Sc", 0.1957, 0.6256, 0.5186], ["O", 0.3734, 0.9637, 0.2287], ["O", 0.9347, 0.9009, 0.4338], ["Sc", 0.5644, 0.2833, 0.6142], ["Sc", 0.3422, 0.1074, 0.7111], ["Sc", 0.1152, 0.2612, 0.605], ["N", 0.913, 0.1005, 0.5203], ["Sc", 0.9782, 0.5919, 0.2933], ["Sc", 0.5244, 0.9946, 0.7605], ["O", 0.4229, 0.7939, 0.6837], ["O", 0.2851, 0.461, 0.2451], ["Mg", 0.3186, 0.1354, 0.3757], ["Sc", 0.5231, 0.7953, 0.5449], ["N", 0.1383, 0.1911, 0.384], ["Mg", 0.1882, 0.9333, 0.2476], ["O", 0.1928, 0.1533, 0.8683], ["O", 0.6309, 0.9709, 0.602], ["N", 0.6783, 0.7079, 0.8496], ["N", 0.6212, 0.1855, 0.3156], ["Sc", 0.8292, 0.7424, 0.3674], ["N", 0.1384, 0.5674, 0.6947], ["Sc", 0.0308, 0.7989, 0.4686], ["Mg", 0.4264, 0.942, 0.6274], ["Sc", 0.9526, 0.0424, 0.7003], ["Mg", 0.6476, 0.5907, 0.4731], ["N", 0.443, 0.4405, 0.4537], ["Mg", 0.3513, 0.4732, 0.5226], ["O", 0.8796, 0.8431, 0.7584], ["Mg", 0.3002, 0.6092, 0.6339], ["Mg", 0.0346, 0.0684, 0.3099], ["O", 0.7285, 0.9873, 0.7161], ["Sc", 0.9879, 0.2597, 0.3746], ["N", 0.6113, 0.4311, 0.5435], ["O", 0.6266, 0.4793, 0.6552], ["Mg", 0.6369, 0.3105, 0.751], ["Mg", 0.6414, 0.6067, 0.5907], ["O", 0.0038, 0.5782, 0.5626], ["O", 0.049, 0.8674, 0.8654], ["N", 0.8934, 0.3856, 0.3522], ["Sc", 0.7176, 0.8741, 0.794], ["O", 0.0559, 0.056, 0.6271], ["O", 0.5283, 0.8474, 0.2939], ["O", 0.1006, 0.4222, 0.4316], ["Sc", 0.8182, 0.2711, 0.2773], ["O", 0.5132, 0.1854, 0.4333], ["Sc", 0.4593, 0.7362, 0.4078], ["O", 0.1947, 0.6905, 0.3035], ["Sc", 0.3436, 0.6559, 0.2831], ["Sc", 0.3859, 0.6687, 0.751], ["O", 0.0077, 0.759, 0.2409], ["O", 0.5463, 0.6339, 0.7241], ["Sc", 0.7014, 0.2175, 0.3992], ["Sc", 0.969, 0.5133, 0.4186], ["Mg", 0.5691, 0.5232, 0.8018], ["N", 0.533, 0.1247, 0.6841], ["Sc", 0.7809, 0.6562, 0.701], ["O", 0.1601, 0.4341, 0.5513], ["O", 0.3623, 0.2296, 0.6402], ["Sc", 0.1033, 0.3593, 0.7228], ["Sc", 0.4938, 0.6956, 0.8753], ["H", 0.1185, 0.1178, 0.2126], ["H", 0.2287, 0.4442, 0.212], ["H", 0.4181, 0.9641, 0.1945], ["H", 0.5531, 0.3401, 0.1981], ["H", 0.0586, 0.9057, 0.9024], ["H", 0.404, 0.4416, 0.9019], ["H", 0.2124, 0.1779, 0.9068], ["H", 0.9907, 0.2566, 0.9216]]}, "structure_after_r2scan": {"lattice_angstrom": [[10.97, 0.0, 0.0], [-5.485, 9.5, 0.0], [0.0, 0.0, 24.027]], "sites_fractional": [["W", 0.1723, 0.6339, 0.0565], ["S", 0.8394, 0.3011, 0.9917], ["S", 0.8388, 0.3012, 0.1225], ["W", 0.3408, 0.9687, 0.0575], ["S", 0.0067, 0.6349, 0.9908], ["S", 0.0063, 0.6329, 0.1224], ["W", 0.1728, 0.1339, 0.058], ["S", 0.8404, 0.8017, 0.9917], ["S", 0.8387, 0.7992, 0.1231], ["W", 0.3389, 0.468, 0.0572], ["S", 0.0056, 0.1326, 0.9933], ["S", 0.0056, 0.1345, 0.1231], ["W", 0.5073, 0.802, 0.0571], ["S", 0.1726, 0.4671, 0.9916], ["S", 0.1718, 0.468, 0.1222], ["W", 0.5076, 0.3028, 0.057], ["S", 0.1736, 0.968, 0.9927], ["S", 0.1729, 0.9665, 0.1227], ["W", 0.6737, 0.6345, 0.0564], ["S", 0.3388, 0.3002, 0.9927], ["S", 0.3398, 0.3019, 0.1225], ["W", 0.8385, 0.9666, 0.0578], ["S", 0.5063, 0.6353, 0.9914], ["S", 0.507, 0.6347, 0.1222], ["W", 0.6737, 0.135, 0.0567], ["S", 0.3403, 0.8025, 0.9918], ["S", 0.3395, 0.7992, 0.1218], ["W", 0.8403, 0.4681, 0.0566], ["S", 0.5065, 0.1352, 0.9915], ["S", 0.509, 0.1372, 0.1218], ["W", 0.0063, 0.7999, 0.0574], ["S", 0.6735, 0.4683, 0.9908], ["S", 0.6758, 0.4697, 0.1219], ["W", 0.0054, 0.3011, 0.0572], ["S", 0.6741, 0.9678, 0.9913], ["S", 0.6724, 0.9683, 0.1228], ["O", 0.7643, 0.5913, 0.3025], ["N", 0.443, 0.3124, 0.7573], ["Sc", 0.4563, 0.9986, 0.3054], ["Sc", 0.1587, 0.7674, 0.7086], ["Sc", 0.7237, 0.127, 0.5335], ["O", 0.0558, 0.6991, 0.7884], ["O", 0.9926, 0.3847, 0.7932], ["O", 0.837, 0.6058, 0.4607], ["O", 0.3881, 0.6572, 0.4847], ["Sc", 0.1581, 0.4648, 0.852], ["O", 0.5227, 0.356, 0.2277], ["N", 0.9611, 0.2302, 0.66], ["O", 0.9124, 0.4518, 0.2355], ["Mg", 0.3431, 0.3166, 0.2582], ["Sc", 0.1062, 0.1139, 0.4654], ["O", 0.7574, 0.2879, 0.5907], ["Mg", 0.2101, 0.8162, 0.3693], ["N", 0.1077, 0.1635, 0.7523], ["O", 0.7877, 0.0902, 0.3969], ["Mg", 0.6098, 0.381, 0.3027], ["Mg", 0.0493, 0.756, 0.6003], ["Sc", 0.8877, 0.9273, 0.5722], ["O", 0.3245, 0.7689, 0.5706], ["Sc", 0.226, 0.0575, 0.5821], ["N", 0.7579, 0.5311, 0.7767], ["O", 0.4193, 0.3303, 0.3336], ["O", 0.7023, 0.7743, 0.5207], ["Sc", 0.7985, 0.4524, 0.5255], ["Sc", 0.436, 0.4216, 0.6869], ["Sc", 0.2782, 0.2874, 0.8046], ["Mg", 0.6128, 0.8203, 0.6644], ["N", 0.2349, 0.0312, 0.4555], ["O", 0.6605, 0.1664, 0.7955], ["N", 0.3066, 0.9382, 0.7653], ["Sc", 0.3858, 0.9789, 0.4692], ["O", 0.3554, 0.5969, 0.3587], ["Sc", 0.8578, 0.7081, 0.8239], ["Sc", 0.9551, 0.4721, 0.6401], ["N", 0.81, 0.3119, 0.4736], ["Sc", 0.7741, 0.9379, 0.4548], ["O", 0.7691, 0.7901, 0.637], ["O", 0.8089, 0.3555, 0.6996], ["O", 0.1679, 0.1252, 0.2486], ["Sc", 0.4434, 0.2737, 0.4946], ["O", 0.2659, 0.464, 0.7783], ["N", 0.6662, 0.7899, 0.3928], ["Sc", 0.3338, 0.4123, 0.3852], ["O", 0.2683, 0.9958, 0.3268], ["Mg", 0.9988, 0.3262, 0.505], ["O", 0.2462, 0.6647, 0.8695], ["N", 0.0377, 0.8866, 0.5456], ["O", 0.2436, 0.2354, 0.5359], ["O", 0.4688, 0.6183, 0.5926], ["O", 0.434, 0.1, 0.5531], ["O", 0.2595, 0.4164, 0.6614], ["Mg", 0.8416, 0.2056, 0.8281], ["O", 0.0032, 0.7087, 0.3716], ["N", 0.4944, 0.8093, 0.8045], ["Sc", 0.7439, 0.1584, 0.6665], ["O", 0.2273, 0.9195, 0.6439], ["O", 0.5866, 0.9551, 0.4841], ["Sc", 0.8245, 0.741, 0.2451], ["O", 0.4188, 0.9051, 0.3884], ["Sc", 0.9305, 0.509, 0.7552], ["Sc", 0.7275, 0.9507, 0.3279], ["N", 0.3572, 0.4596, 0.8704], ["O", 0.1871, 0.7561, 0.4559], ["O", 0.847, 0.032, 0.8348], ["O", 0.9192, 0.1697, 0.3021], ["Mg", 0.0175, 0.0256, 0.8188], ["O", 0.9867, 0.2999, 0.8923], ["Sc", 0.2149, 0.8204, 0.8342], ["N", 0.8668, 0.8868, 0.3023], ["N", 0.9524, 0.6519, 0.6718], ["Sc", 0.1966, 0.6268, 0.5124], ["O", 0.3685, 0.9844, 0.2269], ["O", 0.9427, 0.917, 0.4307], ["Sc", 0.5618, 0.2813, 0.6141], ["Sc", 0.339, 0.1059, 0.7106], ["Sc", 0.127, 0.2668, 0.6078], ["N", 0.9097, 0.1066, 0.5178], ["Sc", 0.9826, 0.6016, 0.2908], ["Sc", 0.5202, 0.9902, 0.7577], ["O", 0.4203, 0.7939, 0.6809], ["O", 0.3015, 0.473, 0.246], ["Mg", 0.3328, 0.1482, 0.3807], ["Sc", 0.5212, 0.7936, 0.5445], ["N", 0.1395, 0.2172, 0.388], ["Mg", 0.183, 0.9413, 0.2531], ["O", 0.1791, 0.1431, 0.8702], ["O", 0.632, 0.9719, 0.5998], ["N", 0.6682, 0.6997, 0.8495], ["N", 0.6246, 0.1928, 0.3139], ["Sc", 0.8332, 0.7521, 0.3685], ["N", 0.1354, 0.5656, 0.6946], ["Sc", 0.0416, 0.8218, 0.4677], ["Mg", 0.4235, 0.9423, 0.6247], ["Sc", 0.9487, 0.0431, 0.6988], ["Mg", 0.6447, 0.5885, 0.474], ["N", 0.4403, 0.4342, 0.4539], ["Mg", 0.3505, 0.4699, 0.524], ["O", 0.8765, 0.8429, 0.7597], ["Mg", 0.2919, 0.6045, 0.6291], ["Mg", 0.0411, 0.086, 0.3171], ["O", 0.7233, 0.9845, 0.7157], ["Sc", 0.983, 0.2735, 0.3822], ["N", 0.6071, 0.4308, 0.543], ["O", 0.6275, 0.4783, 0.655], ["Mg", 0.6354, 0.3069, 0.7499], ["Mg", 0.6414, 0.6067, 0.591], ["O", 0.0025, 0.5759, 0.5584], ["O", 0.0521, 0.8661, 0.8638], ["N", 0.8948, 0.3987, 0.3524], ["Sc", 0.7098, 0.8689, 0.7935], ["O", 0.0551, 0.0571, 0.6266], ["O", 0.5323, 0.8587, 0.2886], ["O", 0.0916, 0.4548, 0.4428], ["Sc", 0.8269, 0.2819, 0.2798], ["O", 0.5052, 0.1796, 0.4328], ["Sc", 0.4667, 0.7544, 0.4113], ["O", 0.2022, 0.7063, 0.2983], ["Sc", 0.3518, 0.6658, 0.2856], ["Sc", 0.3805, 0.6612, 0.7455], ["O", 0.0085, 0.7678, 0.2381], ["O", 0.5474, 0.6324, 0.724], ["Sc", 0.6889, 0.2123, 0.4004], ["Sc", 0.9569, 0.5244, 0.4189], ["Mg", 0.5682, 0.5172, 0.7997], ["N", 0.5311, 0.1241, 0.6827], ["Sc", 0.7797, 0.6561, 0.7001], ["O", 0.1635, 0.4422, 0.5567], ["O", 0.3592, 0.2299, 0.64], ["Sc", 0.1, 0.3601, 0.7237], ["Sc", 0.4794, 0.6863, 0.8724], ["H", 0.1091, 0.1247, 0.2184], ["H", 0.2222, 0.446, 0.2215], ["H", 0.3885, 0.9368, 0.198], ["H", 0.5273, 0.2813, 0.2086], ["H", 0.0825, 0.9331, 0.8941], ["H", 0.3893, 0.431, 0.9057], ["H", 0.1914, 0.2014, 0.9019], ["H", 0.9893, 0.2216, 0.9091]]}, "definitions": "The barrier for holes is the channel's valence edge less the insulator's, and that for electrons is the insulator's conduction edge less the channel's. By our own rule, the glass's valence edge passes over one filled level for every 20 anions, which in oxides usually puts it 0.2 to 0.7 eV under the highest, and with nitrogen can put it further. Its conduction edge passes over up to as many empty levels that are spread over fewer than ten atoms.", "run_times": ["r²SCAN and HSE06 on the channel in our DFT code, 2 runs (3 to 12 atoms): 22 to 28 s each on 16 vCPUs (AMD EPYC, Intel Xeon).", "melt, quench and vibrations of the glass with PET-MAD, 6 runs (115 atoms): 1,819 to 2,523 s each on 4 vCPUs (AMD EPYC).", "r²SCAN relaxation of the glass in our DFT code, 6 runs (115 atoms): 99 to 1,086 s each on 16 vCPUs (AMD EPYC, Intel Xeon).", "levels of the glass in our DFT code, once with HSE06 and twice with dielectric-dependent PBE0, 6 runs (115 atoms): 257 to 547 s each on 16 vCPUs (AMD EPYC).", "melt and quench of the film with PET-MAD, 16 runs (142 atoms): 1,561 to 2,789 s each on 4 vCPUs (AMD EPYC).", "relaxation of the sheet on the film with PET-MAD and D3, 16 runs (178 atoms): 333 to 704 s each on 4 vCPUs (AMD EPYC).", "r²SCAN+rVV10 relaxation of the stack in our DFT code, 16 runs (178 atoms): 73 to 138 s each on 16 vCPUs (AMD EPYC, Intel Xeon)."]}